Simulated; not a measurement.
{"material": "amorphous Hf₄₈Ti₁₉Ta₁₈Si₁₅ oxide", "family": "amorphous high-κ oxides", "design": {"base": "Hf", "second": "Si", "second_percent": 15, "third": "Ti", "third_percent": 19, "fourth": "Ta", "fourth_percent": 18, "nitrogen": 0}, "nominal_atomic_percent": {"Hf": 15.53, "O": 67.64, "Si": 4.85, "Ta": 5.83, "Ti": 6.15}, "method": "The learned potential PET-MAD-S 1.6 cooled 6 melts of about 101 atoms (starting temperature 3900 to 4300 K) at 85 to 95 K/ps, with its pressure corrected to DFT's, to 45% of their starting temperature, and then to 300 K in a few ps. r²SCAN+rVV10 then relaxed each glass's atoms and volume at 0 K. Springs kept the hot anions from pairing. So fast a quench leaves more disorder than a real glass has, and the composition may really crystallise or unmix. VASP then calculated the cells in r²SCAN+rVV10 at one k-point, without spin. A cell counts as relaxed if no force is over 0.15 eV/Å. A learned potential proposes how the ions follow a strain or a field, and directions in which it slides are pinned. That can leave one cell's modulus a fifth too high. The moduli are Voigt's averages, an upper bound. Neighbours are counted within 1.32 times the cation's usual distance to its three nearest anions, and their means are over the cations. The mean bond length averages each kind of bond's median. The formation energy is from the elements' crystals and molecules, whose runs had their own cutoff and k-meshes, with no correction. The electrons' responses are plain r²SCAN's. The spectrum is of independent electrons on a finer mesh, with the empty bands raised by HSE06's shift. Tauc's line is fitted where α is 30,000 to 200,000 per cm, and no gap is given where it ends well below the cells' lowest transitions. The index is at 633 nm, from ε∞ in a finite field, with that spectrum's dispersion.", "check_against_measurements": {"summary": "Against measurements on dense films and bulk glasses of oxides and oxynitrides, this method's mean error, and its root-mean-square error in a change, were: density 1% low and 5% (45 cases); Young's modulus 18% low and 21% (29 cases); index 1% high and 3% (34 cases); dielectric constant κ 3% low and 37% (76 cases); Tauc gap 13% low and 23% (31 cases, and 1 with no value). Over amorphous materials of all sorts, they were 1% high and 2% for 50 bond lengths, and 1% high and 13% for 53 coordination numbers. No formation energy or thermal conductivity was compared.", "properties": {"density": {"bar": "met", "least_change_taken_as_resolved": "12%"}, "Young's modulus": {"bar": "missed, with an error in a change of 21% (23% among films), against a bar of 11% and 64% for predicting no change", "least_change_taken_as_resolved": "26%"}, "refractive index": {"bar": "missed, with an error in a change of 4.1% among films, against a bar of 3.5% and 19% for predicting no change", "least_change_taken_as_resolved": "7%"}, "dielectric constant κ": {"bar": "missed, with an error in a change of 37% (45% among films), against a bar of 15% and 90% for predicting no change", "least_change_taken_as_resolved": "57%"}, "Tauc gap": {"bar": "missed, with an error in a change of 23%, against a bar of 9% and 39% for predicting no change", "least_change_taken_as_resolved": "26%"}, "mean bond length": {"bar": "missed, with an error in a change of 2.7% among films, against a bar of 2% and 22% for predicting no change", "least_change_taken_as_resolved": "4%"}, "mean coordination number": {"bar": "missed, with an error in a change of 13% (15% among films), against a bar of 10% and 69% for predicting no change", "least_change_taken_as_resolved": "17%"}}}, "density_g_per_cm3": {"mean": 7.168, "standard_error": 0.148, "cells": 6}, "youngs_modulus_gpa": {"mean": 120.903, "standard_error": 7.839, "cells": 6}, "refractive_index": {"mean": 2.049, "standard_error": 0.024, "cells": 4}, "static_dielectric_constant": {"mean": 16.837, "standard_error": 1.247, "cells": 4}, "tauc_gap_ev": {"mean": 4.509, "standard_error": 0.08, "cells": 4}, "mean_coordination": {"mean": 5.781, "standard_error": 0.094, "cells": 6}, "mean_bond_length_angstrom": {"mean": 1.999, "standard_error": 0.009, "cells": 6}, "formation_energy_ev_per_atom": {"mean": -3.375, "standard_error": 0.01, "cells": 6}, "reuss_lower_bound_on_youngs_modulus_gpa": 104.666, "neighbours": {"Hf": {"O": {"number": 6.436, "median_distance_angstrom": 2.105}}, "O": {"Hf": {"number": 1.476, "median_distance_angstrom": 2.105}, "Si": {"number": 0.293, "median_distance_angstrom": 1.635}, "Ta": {"number": 0.51, "median_distance_angstrom": 1.974}, "Ti": {"number": 0.485, "median_distance_angstrom": 1.922}}, "Si": {"O": {"number": 4.138, "median_distance_angstrom": 1.635}}, "Ta": {"O": {"number": 5.806, "median_distance_angstrom": 1.974}}, "Ti": {"O": {"number": 5.378, "median_distance_angstrom": 1.922}}}, "spectrum": {"note": "Near and below the gap it includes the defect states that so fast a quench leaves.", "photon_energy_ev": [3.5, 4.0, 4.5, 5.0, 5.5, 6.0, 6.5, 7.0, 7.5], "epsilon_2": [0.0, 0.0, 0.027, 0.36, 1.181, 2.246, 2.722, 3.473, 4.062]}, "notes_on_the_results": {"remarks": ["HSE06's highest filled and lowest empty levels at Γ, which may be a defect's, lie 4.35, 4.76, 4.25, 4.31 eV apart in the cells. It puts the six levels on each side of the gap 1.24 eV further apart, on average, than r²SCAN does.", "Tauc's line is fitted to the cells' mean r²SCAN spectrum of independent electrons, raised by that much, where α is 30,000 to 200,000 cm⁻¹. α first reaches 10,000 cm⁻¹ at 4.75 eV and 100,000 cm⁻¹ at 5.35 eV.", "The cells' own indices are 2.111, 2.010, 2.013, 2.060, and those cells' mean density is 7.019 g/cm³."]}, "run_times": ["melt and quench on the learned potential PET-MAD-S 1.6 (with VASP's single points, to correct its pressure), 6 runs (99 to 102 atoms): 5,810 to 8,485 s each on 4 vCPUs (AMD EPYC).", "r²SCAN+rVV10 relaxation in VASP, 6 runs (99 to 102 atoms): 417 to 1,725 s each on 16 vCPUs (AMD EPYC, Intel Xeon).", "r²SCAN response to a field in VASP, 4 runs (99 to 102 atoms): 1,470 to 3,064 s each on 16 vCPUs (AMD EPYC, Intel Xeon).", "r²SCAN+rVV10 force constants in VASP, 4 runs (99 to 102 atoms): 633 to 1,014 s each on 16 vCPUs (Intel Xeon).", "r²SCAN+rVV10 elastic constants in VASP, 6 runs (99 to 102 atoms): 1,276 to 3,030 s each on 16 vCPUs (AMD EPYC, Intel Xeon).", "HSE06 levels in VASP, 4 runs (99 to 102 atoms): 196 to 239 s each on 16 vCPUs (AMD EPYC, Intel Xeon).", "r²SCAN optical spectrum in VASP, 4 runs (99 to 102 atoms): 761 to 959 s each on 16 vCPUs (AMD EPYC).", "r²SCAN response to a field in VASP (again, by damped steps, as the Born charges had missed their sum rule) (102 atoms): 4,644 s on 16 vCPUs (AMD EPYC)."]}